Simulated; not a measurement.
{"formula": "Ga3AlAs4", "space_group": "P-43m", "property": "point defect", "of": {"defect": "Si on Ga's site"}, "method": {"name": "HSE06 supercell at one k-point, with the atoms relaxed from where r²SCAN left them after a search in PBEsol, and corrected for its size, with r²SCAN's changes of energy in a larger supercell of 96 atoms", "program": "VASP 6.6.1, with our DFT code for the band gap and the permittivities, and pydefect 0.10.1 for the correction", "known_error": "Twenty donors' levels were 0.13 eV from measured ones on average, but the eight deeper than 0.1 eV were 0.3 off and the worst 1.2; those tests had no larger supercell and no relaxation in the hybrid."}, "notes": ["Charges from +1 to −1 were calculated, in a supercell of 48 atoms whose images lie 9.8 Å apart. There, at one mean-value k-point, away from Γ, VASP relaxed nine defect structures with PBEsol, and then, with r²SCAN, the best at each charge that the defect held. A relaxation stops, often at its first step in the second functional, once it is predicted to gain under 4 meV more in the first or 8 meV in the second, and that gain is counted. One that runs out of steps may have up to 50 meV left. The size correction (after Kumagai and Oba) uses a static permittivity of 12.6.", "A DX centre isn't ruled out, since the search has missed that deep state of charge −1 in other such donors. Only the nearest neighbours are listed, so longer bonds may be left out.", "A shallow level's depth isn't the hybrid's own, since the model takes its mass and permittivity from the study in r²SCAN.", "The remaining notes are on the crystal's structure and ground state.", "The gap in r²SCAN is typically 20 to 30% too narrow, by our tests."], "caution": "Some of these results are doubtful; see the notes after them.", "values": {"host_band_gap_eV": 1.66, "stable_charges": [1, 0], "transition_levels": [{"charges": "+1/0", "above_valence_band_eV": 1.66, "below_conduction_band_eV": 0.0, "kind": "shallow donor"}]}, "structure": {"cell": {"a": 5.671}, "sites": [["Ga", "3c", 0, 0.5, 0.5], ["Al", "1a", 0, 0, 0], ["As", "4e", 0.2498, 0.2498, 0.2498]], "relaxed_in": "r²SCAN", "starting_structure": "an ordered model of a disordered alloy, made by putting other elements into a structure from the Materials Project or the Crystallography Open Database and relaxing it with the learned potential PET-OMat"}, "ground_state": {"method": "r²SCAN", "program": "our DFT code", "energy_above_hull_meV_per_atom": 3, "magnetic_order": "none"}, "notes_on_the_results": {"notes": ["VASP then relaxed the perfect cell and three of the defect's structures in HSE06, on the same lattice. The perfect cell's atoms hardly moved. The valence-band top is the perfect cell's highest level, moved by r²SCAN's step from its k-point to the true top, and the gap of 1.7 eV is HSE06's by our DFT code.", "With r²SCAN, VASP also relaxed the states that are stable or nearly so in a larger supercell, of 96 atoms whose images lie 13.9 Å apart, and corrected them likewise. That changed their energies by +0.01 eV at +1. HSE06 wasn't run in that cell, and its energies at those charges are given the same changes.", "As the Fermi level rises through the gap, the defect's charge goes from +1 to 0. (+1/0) is shallow: no deeper state of its electron was found, and a hydrogen-like model with a calculated band mass of 0.099 free-electron masses binds it by under 0.01 eV. No negative state was found to be stable in the gap (though the crossing (+1/−1) lies only 0.33 eV inside the conduction band).", "Counting from the valence-band top, the study from r²SCAN's energies, in the same gap, has (+1/0) shallow, under 0.01 eV from the conduction-band bottom by a hydrogen-like model.", "At a charge of +1, it has 4 As at 2.39 Å, where Ga had 4 As at 2.46 Å.", "At a charge of −1 it can rearrange, but the best such structure that was found misses being stable by 0.66 eV where it comes nearest: it has 3 As at 2.40 Å and 1 Al at 2.78 Å, where Ga had 4 As at 2.46 Å, and lies 1.4 Å off the site.", "In HSE06 some of the charge is in a band at a charge of 0, so that state is left out.", "The defect's own relaxation in HSE06 gained 0.00 eV at +1 and 0.02 eV at −1.", "These further numbers aren't settled. A state at a charge of 0 isn't counted, since some of the charge is in a band. If it is counted, then by HSE06's own states, at +1, 0 and −1, (+1/0) lies 0.26 eV inside the conduction band. The energy of so spread an electron depends on the cell. At its one k-point, the perfect crystal's lowest empty level lies 0.68 eV above the conduction-band bottom, and the electron gains up to 0.12 eV by exchange with itself."]}, "run_times": {"this_property": ["Our DFT code, r²SCAN single point (8 atoms, 54 k-points): 5 s on 4 vCPUs (AMD EPYC).", "Our DFT code, HSE06 single point with band energies (8 atoms, 5×5×5 k-mesh, bands at 1 k-point): 34 s on 16 vCPUs (AMD EPYC).", "Our DFT code, r²SCAN single point with band energies (8 atoms, 5×5×5 k-mesh, bands at 4 k-points): 5 s on 4 vCPUs (AMD EPYC).", "Our DFT code, r²SCAN DFPT Γ-point phonons, permittivity and Born charges with their ground state (8 atoms, 128 k-points, 432-point k-mesh for the density and further k-points of its own for the field's response): 35 s on 16 vCPUs (AMD EPYC).", "pydefect, finite-size charge corrections, 11 runs: 2 to 3 s each on 4 vCPUs (AMD EPYC), summing to 25 s.", "Its runs, timed or not, include those on the perfect crystal, and the semilocal search for the defect's structures."]}}